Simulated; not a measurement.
{"material": "amorphous SiO₂/largely crystalline HfO₂ with an oxide layer of 50% Dy and 50% Pa", "family": "dipole layers between amorphous silica and largely crystalline hafnia", "design": {"dopant": "Dy", "codopant": "Pa", "share": 50}, "added_cations_1e14_per_cm2": {"Dy": 3.63, "Pa": 3.63}, "method": "Learned potentials made this structure. NEP89 quenched the two films, and PET-MAD relaxed them, and then, with every mass set to 25 u, melted the middle of the stack at 5000 K, held it at 3200 K for 4.5 ps, cooled it to 1400 K in 9 ps and then to 100 K, and relaxed it. r²SCAN in our DFT code at 500 eV (PAW, Γ point, dipole correction) then relaxed it for up to 12 steps, towards 0.12 eV/Å. Atoms tagged 0 stayed where the potentials put them, and those tagged 2 moved as one body. The undoped stacks' and crystalline oxides' values were calculated beforehand in our DFT code, with the same PAW files. A threshold shift is the vacuum step of a blank, which is the same stack with a layer of HfO₂, less this stack's. The learned potential is poor for open 4f shells, so it melted Y in place of Dy, and only the DFT relaxation tells the two apart. There Dy is trivalent, with its 4f electrons held in the core, so their levels are left out of the gap.", "check_against_measurements": "This method missed its check: for six elements, differences between mean shifts were 0.32 V off, where 0.25 was allowed and predicting no change gives 0.44. That supports a large change's direction, and not its size. The other quantities are unchecked. Measured with Dy alone, in other stacks: about −0.25 V from a 1 nm cap, of which an unknown share reached the interface (Van Elshocht et al., Journal of Vacuum Science and Technology B 27, 209, 2009). No measured shift was compared for Pa.", "limits": "There is no silicon channel, gate metal or fixed charge, and the layer was put at the interface by hand. The potentials have no explicit long-range electrostatics. PET-MAD's energies favour large dipoles more than r²SCAN's do, so it probably exaggerates differences between layers. The slab's free faces can set its gap. The melt's height is fixed by an assumed volume for each oxide, which the added thickness mostly repeats.", "note": "This is one small glass. Its step scatters from glass to glass by 0.6 to 1.2 V, depending on the layer, so only the mean of many is a prediction. A state's shares are as our DFT code divides it among the atoms, and another division would give other shares.", "caution": "Some of these results are doubtful; see the notes after them.", "zero_of_the_shifts": "The blank only adds HfO₂ to HfO₂, which should shift nothing, yet its vacuum step lies 0.26 ± 0.05 V from that of the stack with no layer, for an unknown cause. So the zero of these shifts is unsure by about that much, and those from the blank were mostly more negative than the measured ones. This layer's mean shift is negative from the blank and positive from the stack with no layer, so the calculation doesn't show which way it moves a threshold.", "threshold_shift_of_all_cells_V": {"mean": -0.192, "standard_error": 0.068, "cells": 128, "mean_from_the_stack_with_no_layer": 0.073}, "r2SCAN": {"vacuum_step_hafnia_less_silica_eV": -3.27, "slab_gap_eV": 2.137, "highest_filled_state_shares": {"O": 0.94, "Si": 0.02, "Hf": 0.01, "Pa": 0.03, "Dy": 0.01}, "lowest_empty_state_shares": {"O": 0.12, "Si": 0.0, "Hf": 0.02, "Pa": 0.86, "Dy": 0.0}, "threshold_shift_V": 2.522, "largest_force_left_eV_per_angstrom": 0.302, "dopants": {"Dy": {"effective_coordination_number": 5.04, "oxygen_bond_angstrom": 2.229, "share_of_its_oxygens_on_Si": 0.37, "share_of_its_oxygens_on_Hf": 0.47}, "Pa": {"effective_coordination_number": 5.21, "oxygen_bond_angstrom": 2.152, "share_of_its_oxygens_on_Si": 0.19, "share_of_its_oxygens_on_Hf": 0.67}}, "Si_O_Si_bridges": 42, "oxygens_on_one_Si": 12, "O_O_bonds": 0}, "structure_from_the_learned_potentials": {"cell_angstrom": [10.5, 10.5, 29.0], "elements": "O Si Si O Si Si O O O O O O O O Si Si O Si O O Si O Si O O O O O O O O O Si Si Si Si O Si O O O O O O O O O Si Si Si O O Si O Si Si Si O O Si O Si O O O O O O O O Si O O O O Hf O Hf Hf O O Hf O O Hf O O O O O O O O O Hf O O O O Hf Hf O Hf Hf Hf O O Hf O Hf O O Hf Hf Hf O Hf O Hf Hf O Hf O O O O O O O O O O O O Hf O O Hf O O Hf Hf O O Pa Pa O O Pa O O O O O Dy O Dy Dy O O O O O O Dy O O Pa", "tags": "001111010100100111101010100001111000001110011111100001000101111000001001212112212111211222221112121212211222212222211212111111122121111222211212111111111111111111111111", "positions_angstrom": [[3.792, 8.636, 7.438], [7.759, 6.128, 5.705], [9.855, 2.313, 9.386], [7.36, 8.521, 11.417], [0.592, 8.105, 8.7], [2.103, 9.554, 10.834], [2.529, 9.743, 5.509], [4.474, 4.931, 9.647], [0.84, 8.974, 7.312], [9.623, 7.445, 8.551], [9.82, 1.981, 7.84], [0.315, 0.647, 5.82], [1.52, 6.9, 9.273], [5.934, 2.507, 5.414], [5.158, 8.145, 8.179], [5.83, 1.323, 15.217], [6.766, 4.65, 11.134], [3.178, 1.144, 8.852], [2.16, 4.814, 11.044], [5.305, 6.587, 7.797], [0.413, 1.138, 11.804], [7.894, 6.068, 7.316], [5.364, 3.958, 10.633], [7.062, 10.428, 5.368], [8.443, 2.81, 9.994], [6.581, 5.103, 5.256], [7.075, 1.338, 7.566], [5.059, 8.904, 5.131], [7.426, 7.683, 5.296], [5.262, 8.369, 9.75], [5.162, 9.75, 12.002], [6.505, 0.146, 9.841], [8.318, 4.223, 10.815], [0.003, 4.905, 5.844], [1.467, 10.311, 6.593], [2.9, 5.617, 5.638], [6.392, 8.9, 7.436], [5.436, 4.038, 5.722], [0.449, 3.492, 9.578], [3.06, 7.596, 14.447], [5.865, 2.654, 9.84], [0.161, 3.307, 5.69], [8.515, 2.015, 5.518], [4.532, 3.612, 11.987], [1.491, 10.466, 12.042], [10.33, 1.066, 10.296], [2.839, 2.506, 9.68], [4.346, 3.703, 13.61], [6.087, 1.374, 8.874], [7.073, 1.446, 5.948], [10.377, 5.223, 7.442], [4.625, 1.343, 8.146], [3.629, 8.592, 5.802], [8.792, 5.316, 9.719], [6.535, 8.962, 5.797], [9.963, 1.967, 6.22], [4.356, 5.309, 8.061], [1.278, 2.562, 11.876], [9.2, 5.596, 5.122], [1.763, 3.388, 10.51], [3.14, 10.427, 9.928], [6.097, 9.359, 10.777], [0.813, 9.188, 9.907], [1.372, 5.433, 5.17], [4.016, 4.548, 5.051], [2.956, 5.472, 7.263], [5.168, 4.098, 7.337], [2.117, 0.875, 7.667], [9.828, 1.295, 12.948], [3.246, 7.139, 5.23], [9.157, 5.873, 8.295], [5.312, 10.36, 14.98], [4.231, 7.562, 23.949], [0.778, 1.19, 19.436], [0.734, 10.376, 23.904], [7.538, 7.992, 18.579], [0.74, 7.207, 16.663], [0.733, 3.756, 22.414], [4.234, 9.008, 22.427], [4.328, 4.693, 16.633], [5.985, 5.171, 21.933], [2.255, 5.232, 19.82], [0.401, 6.37, 19.485], [4.247, 9.285, 20.26], [4.232, 3.755, 22.417], [9.466, 8.973, 18.331], [7.417, 4.358, 16.182], [5.985, 10.421, 21.943], [0.732, 5.121, 23.89], [7.73, 10.375, 23.904], [7.735, 5.122, 23.89], [2.483, 5.17, 21.934], [0.823, 4.537, 15.881], [10.134, 7.235, 11.723], [2.432, 0.123, 19.801], [7.73, 2.318, 23.945], [2.445, 1.873, 17.0], [7.73, 7.562, 23.948], [6.088, 3.768, 18.443], [5.982, 6.417, 23.52], [4.283, 8.178, 18.225], [4.231, 2.316, 23.948], [0.733, 9.009, 22.43], [0.657, 2.76, 17.093], [6.017, 5.983, 15.7], [2.483, 2.641, 22.132], [9.483, 7.895, 22.138], [7.733, 9.008, 22.428], [9.481, 10.421, 21.948], [6.156, 5.168, 19.864], [5.982, 7.894, 22.137], [2.482, 10.422, 21.945], [9.482, 6.416, 23.52], [9.481, 1.174, 23.529], [2.482, 6.417, 23.52], [2.525, 9.405, 18.169], [9.502, 4.922, 19.852], [0.733, 2.318, 23.944], [9.51, 0.168, 19.481], [5.982, 1.17, 23.526], [9.538, 4.039, 17.977], [0.955, 8.006, 18.44], [7.583, 1.211, 19.245], [9.505, 1.302, 17.561], [0.713, 3.965, 20.393], [7.772, 3.914, 20.35], [0.8, 9.25, 20.245], [9.482, 2.642, 22.134], [4.237, 10.374, 23.901], [6.002, 9.406, 18.221], [4.234, 5.121, 23.89], [1.353, 5.848, 13.39], [5.662, 6.949, 19.11], [8.038, 6.331, 19.59], [1.473, 6.652, 11.285], [9.483, 5.17, 21.932], [5.981, 2.642, 22.133], [7.731, 3.757, 22.415], [2.483, 7.896, 22.137], [4.18, 4.396, 20.147], [5.925, 0.112, 19.834], [2.482, 1.172, 23.527], [7.666, 9.313, 20.279], [0.733, 7.562, 23.948], [8.446, 7.33, 12.904], [4.003, 3.022, 17.798], [9.228, 4.29, 12.113], [4.913, 5.141, 14.165], [7.694, 2.67, 17.403], [4.195, 1.292, 19.44], [10.463, 2.265, 15.324], [6.498, 7.242, 14.177], [2.805, 3.732, 14.118], [5.585, 1.774, 16.813], [4.84, 8.712, 13.779], [2.796, 6.93, 18.868], [0.255, 3.81, 13.616], [9.478, 5.873, 16.325], [2.086, 4.072, 18.24], [4.726, 7.336, 16.497], [9.024, 8.895, 14.1], [7.484, 1.45, 15.328], [2.689, 8.22, 11.539], [7.59, 7.002, 16.851], [9.326, 0.425, 14.797], [9.189, 5.854, 14.284], [5.196, 2.477, 14.282], [2.478, 5.876, 15.136]]}, "structure_after_r2SCAN": {"cell_angstrom": [10.5, 10.5, 29.0], "elements": "O Si Si O Si Si O O O O O O O O Si Si O Si O O Si O Si O O O O O O O O O Si Si Si Si O Si O O O O O O O O O Si Si Si O O Si O Si Si Si O O Si O Si O O O O O O O O Si O O O O Hf O Hf Hf O O Hf O O Hf O O O O O O O O O Hf O O O O Hf Hf O Hf Hf Hf O O Hf O Hf O O Hf Hf Hf O Hf O Hf Hf O Hf O O O O O O O O O O O O Hf O O Hf O O Hf Hf O O Pa Pa O O Pa O O O O O Dy O Dy Dy O O O O O O Dy O O Pa", "tags": "001111010100100111101010100001111000001110011111100001000101111000001001212112212111211222221112121212211222212222211212111111122121111222211212111111111111111111111111", "positions_angstrom": [[3.792, 8.636, 7.438], [7.759, 6.128, 5.705], [9.83, 2.313, 9.381], [7.401, 8.744, 11.164], [0.58, 8.11, 8.677], [2.08, 9.589, 10.815], [2.529, 9.743, 5.509], [4.474, 5.01, 9.665], [0.84, 8.974, 7.312], [9.616, 7.452, 8.538], [9.82, 1.981, 7.84], [0.315, 0.647, 5.82], [1.51, 6.904, 9.265], [5.934, 2.507, 5.414], [5.158, 8.145, 8.179], [5.737, 1.579, 15.184], [6.809, 4.664, 11.172], [3.174, 1.197, 8.831], [2.054, 4.813, 11.122], [5.305, 6.587, 7.797], [0.412, 1.143, 11.784], [7.894, 6.068, 7.316], [5.402, 4.037, 10.606], [7.062, 10.428, 5.368], [8.433, 2.834, 9.993], [6.581, 5.103, 5.256], [7.075, 1.338, 7.566], [5.059, 8.904, 5.131], [7.426, 7.683, 5.296], [5.198, 8.456, 9.744], [5.182, 9.902, 11.969], [6.482, 0.277, 9.821], [8.368, 4.237, 10.847], [0.003, 4.905, 5.844], [1.467, 10.311, 6.593], [2.9, 5.617, 5.638], [6.392, 8.9, 7.436], [5.436, 4.038, 5.722], [0.435, 3.477, 9.582], [2.767, 7.859, 14.376], [5.87, 2.768, 9.763], [0.161, 3.307, 5.69], [8.515, 2.015, 5.518], [4.514, 3.658, 11.92], [1.391, 10.398, 12.07], [10.28, 1.057, 10.306], [2.874, 2.63, 9.556], [4.324, 3.947, 13.502], [6.079, 1.467, 8.834], [7.073, 1.446, 5.948], [10.377, 5.223, 7.442], [4.625, 1.343, 8.146], [3.629, 8.592, 5.802], [8.826, 5.333, 9.743], [6.535, 8.962, 5.797], [9.963, 1.967, 6.22], [4.356, 5.309, 8.061], [1.427, 2.462, 11.783], [9.2, 5.596, 5.122], [1.782, 3.405, 10.449], [3.092, 10.556, 9.994], [6.037, 9.502, 10.692], [0.824, 9.209, 9.867], [1.372, 5.433, 5.17], [4.016, 4.548, 5.051], [2.956, 5.472, 7.263], [5.168, 4.098, 7.337], [2.117, 0.875, 7.667], [9.888, 1.477, 12.957], [3.246, 7.139, 5.23], [9.157, 5.873, 8.295], [5.062, 10.673, 14.993], [4.133, 8.164, 23.493], [0.557, 1.804, 19.105], [0.635, 10.979, 23.448], [7.456, 8.517, 18.112], [0.63, 7.462, 16.35], [0.635, 4.359, 21.958], [4.135, 9.61, 21.971], [4.292, 5.142, 16.359], [5.887, 5.774, 21.477], [2.153, 5.81, 19.368], [0.329, 6.953, 19.148], [4.128, 9.862, 19.761], [4.134, 4.358, 21.961], [9.373, 9.461, 17.862], [7.371, 4.692, 15.911], [5.886, 11.024, 21.487], [0.634, 5.724, 23.433], [7.632, 10.978, 23.448], [7.637, 5.725, 23.434], [2.385, 5.773, 21.478], [0.575, 4.714, 15.599], [10.118, 7.348, 11.653], [2.345, 0.787, 19.176], [7.632, 2.92, 23.489], [2.424, 2.092, 17.386], [7.632, 8.165, 23.492], [6.016, 4.282, 18.116], [5.883, 7.02, 23.063], [4.21, 8.712, 17.734], [4.132, 2.918, 23.492], [0.635, 9.612, 21.974], [0.609, 3.032, 16.998], [6.03, 6.377, 15.288], [2.385, 3.244, 21.676], [9.385, 8.498, 21.682], [7.634, 9.612, 21.972], [9.383, 11.024, 21.492], [6.088, 5.767, 19.438], [5.883, 8.497, 21.68], [2.384, 11.025, 21.489], [9.384, 7.019, 23.064], [9.383, 1.777, 23.072], [2.384, 7.02, 23.063], [2.407, 9.895, 17.672], [9.416, 5.494, 19.434], [0.634, 2.921, 23.488], [9.404, 0.617, 19.142], [5.884, 1.773, 23.07], [9.448, 4.409, 17.677], [0.854, 8.52, 17.99], [7.519, 1.757, 18.986], [9.367, 1.708, 17.234], [0.634, 4.532, 19.936], [7.696, 4.491, 19.917], [0.689, 9.854, 19.757], [9.383, 3.245, 21.678], [4.138, 10.976, 23.445], [5.944, 9.926, 17.776], [4.135, 5.724, 23.434], [1.23, 5.965, 13.363], [5.555, 7.525, 18.708], [7.938, 6.893, 19.201], [1.428, 6.711, 11.253], [9.385, 5.773, 21.476], [5.882, 3.245, 21.677], [7.633, 4.36, 21.959], [2.385, 8.499, 21.681], [4.073, 4.954, 19.686], [5.814, 0.644, 19.39], [2.384, 1.775, 23.071], [7.6, 9.834, 19.845], [0.634, 8.165, 23.492], [8.384, 7.767, 12.724], [3.997, 3.552, 17.617], [9.33, 4.227, 12.112], [4.882, 5.432, 13.884], [7.62, 3.092, 17.171], [4.184, 1.924, 19.278], [10.947, 2.193, 15.252], [6.318, 7.699, 13.841], [2.798, 3.956, 14.07], [5.529, 2.128, 16.778], [4.548, 9.016, 13.723], [2.716, 7.456, 18.378], [0.489, 3.747, 13.456], [9.353, 6.141, 15.963], [2.052, 4.628, 17.77], [4.732, 7.771, 16.087], [9.033, 9.215, 14.091], [7.388, 1.677, 15.247], [2.7, 8.265, 11.521], [7.531, 7.374, 16.516], [9.328, 0.673, 14.838], [8.641, 6.206, 14.045], [5.152, 2.782, 14.294], [2.317, 6.115, 15.07]]}, "notes_on_the_results": {"known_limit": "Where our DFT code holds a lanthanide's 4f shell in the core, it uses pslibrary's PAW files with an added f projector. That projector was set by agreement with VASP, so a repeat in VASP isn't wholly independent. "}, "run_times": ["melt and quench of 2 cells with the learned potential PET-MAD, 64 runs (168 atoms): 2,068 to 5,717 s each on 4 vCPUs (AMD EPYC, Intel Xeon).", "r²SCAN relaxation in our DFT code, 128 runs (168 atoms): 324 to 1,745 s each on 16 vCPUs (AMD EPYC, Intel Xeon).", "HSE06 single point in our DFT code, 4 runs (168 atoms): 558 to 1,203 s each on 16 vCPUs (AMD EPYC, Intel Xeon)."]}